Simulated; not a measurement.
{"formula": "ScRh4Si2", "space_group": "Pnma", "property": "relaxed structure and formation energy", "method": {"name": "r²SCAN", "program": "dft", "known_error": "On alloys and other crystals with few anions or none in our tests, it missed measured formation enthalpies by 0.05 eV per atom and volumes by 1.5% on average. Its competing phases and elements may have used one too. Put on one zero, their energies agreed within 0.13 meV per atom in nine of ten, but about one magnetic run in fifty ended in another state."}, "notes": ["A learned potential took the relaxation's first steps, and DFT finished it. No distortion of lower symmetry was looked for, except any that an order of spins or orbitals brings, so the crystal may be unstable against one.", "The hull is built from a list of measured and predicted phases of these elements, in the same method. Most of those were relaxed by a learned potential and then loosely by DFT, which in a few left the potential's cell as it was.", "In our tests the cohesive energies of 22 transition metals missed by 0.4 eV per atom on average, and a compound carries its elements' errors in proportion.", "The states at the Fermi level are averaged over about 0.1 eV.", "A label such as Rh1 counts that element's sites, in the structure's order.", "The formation energy is relative to hcp Sc (ferromagnetic in r²SCAN, unlike the real metal; the moments lower it by about 40 meV per atom), fcc Rh and diamond Si.", "Our list of phases has no other structure of this formula, so none was compared."], "values": {"formation_energy_eV_per_atom": -1.029, "energy_above_hull_meV_per_atom": 0, "cohesive_energy_eV_per_atom": 6.05, "band_gap_eV": 0.0, "states_at_fermi_level_per_eV_per_atom": 0.39, "unenhanced_sommerfeld_coefficient_mJ_per_K2_per_mol_of_atoms": 0.92, "density_g_per_cm3": 8.66, "volume_Å3_per_atom": 14.05, "magnetic_order": "none", "dimensions_of_bonding": 3, "is_polar": false, "nearest_neighbours_Å": {"Rh–Si": 2.3, "Sc–Rh": 2.66}, "neighbours": {"Sc": "11 Rh at 2.66 to 3.09 Å and 2 Si at 2.90 Å", "Rh1": "4 Si (1 at 2.35, 2 at 2.48 and 1 at 2.65 Å), 6 Rh (2 at 2.79, 1 at 2.80 and 3 at 2.88 Å) and 3 Sc (2 at 3.04 and 1 at 3.09 Å)", "Rh2": "3 Si (1 at 2.39 and 2 at 2.47 Å), 3 Sc (2 at 2.66 and 1 at 3.09 Å) and 6 Rh (1 at 2.69, 3 at 2.88 and 2 at 3.00 Å)", "Rh3": "4 Si (1 at 2.30, 2 at 2.46 and 1 at 2.57 Å), 7 Rh at 2.79 to 3.00 Å and 2 Sc at 2.91 and 3.08 Å", "Rh4": "4 Si (1 at 2.34, 1 at 2.44 and 2 at 2.55 Å), 5 Rh (1 at 2.69, 2 at 2.85 and 2 at 2.88 Å) and 3 Sc (2 at 2.79 and 1 at 3.01 Å)", "Si1": "7 Rh at 2.30 to 2.55 Å and 2 Sc at 2.90 Å", "Si2": "8 Rh at 2.39 to 2.65 Å [cube]"}, "shortest_distances_of_other_pairs_Å": {"Si–Si": 3.19}, "lowest_mixture_of_other_formulas": [{"formula": "Sc2Rh12Si7", "space_group": "P-3", "share_of_atoms": 0.73, "formation_energy_eV_per_atom": -0.97, "structure_is_from": "Alexandria"}, {"formula": "Sc2Rh5Si", "space_group": "Pbam", "share_of_atoms": 0.154, "formation_energy_eV_per_atom": -0.928, "structure_is_from": "Alexandria"}, {"formula": "Sc3Rh5Si2", "space_group": "P4/mbm", "share_of_atoms": 0.116, "formation_energy_eV_per_atom": -1.07, "structure_is_from": "Alexandria"}], "energy_above_that_mixture_meV_per_atom": -55}, "structure": {"cell": {"a": 11.007, "b": 4.031, "c": 8.866}, "sites": [["Sc", "4c", 0.1755, 0.25, 0.1429], ["Rh", "4c", 0.1579, 0.25, 0.4906], ["Rh", "4c", 0.2332, 0.25, 0.802], ["Rh", "4c", 0.439, 0.25, 0.171], ["Rh", "4c", 0.498, 0.25, 0.616], ["Si", "4c", 0.362, 0.25, 0.4127], ["Si", "4c", 0.4403, 0.25, 0.8816]], "relaxed_in": "r²SCAN", "before_relaxation": {"source": "a calculated one from the Materials Cloud three-dimensional crystals database, as copied in the data set Massive Atomic Diversity", "space_group": "Pnma", "cell": {"a": 10.962, "b": 4.004, "c": 8.816}, "sites": [["Sc", "4c", 0.1752, 0.25, 0.1423], ["Rh", "4c", 0.1583, 0.25, 0.4907], ["Rh", "4c", 0.2329, 0.25, 0.7998], ["Rh", "4c", 0.4387, 0.25, 0.1706], ["Rh", "4c", 0.4984, 0.25, 0.6162], ["Si", "4c", 0.3621, 0.25, 0.4131], ["Si", "4c", 0.44, 0.25, 0.8818]]}}, "notes_on_the_results": {"notes": ["The relaxed crystal is itself among the listed phases, one from OQMD.", "No lower state came from starting with parallel spins."]}, "run_times": {"relaxation_and_ground_state": ["The learned potential PET-MAD, first guess at the structure, which DFT may not use (28 atoms): 10 s on 4 vCPUs (AMD EPYC).", "r²SCAN single point (28 atoms, 36 k-points, spin-polarised): 40 s on 4 vCPUs (AMD EPYC).", "r²SCAN single point, 4 runs (28 atoms): from 11 s (84 k-points, light settings) to 26 s (84 k-points, spin-polarised, light settings) on 16 vCPUs (AMD EPYC), summing to 78 s.", "r²SCAN relaxation (28 atoms, 120 k-points, 5 steps): 32 s on 16 vCPUs (AMD EPYC).", "r²SCAN single point with band energies (28 atoms, 120 k-points, bands at 135 k-points): 43 s on 16 vCPUs (AMD EPYC).", "Together these used 44 vCPU-minutes."]}}